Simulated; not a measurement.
{"formula": "W2(PO4)3", "space_group": "P2_1/c", "property": "effective masses", "method": {"name": "r²SCAN+U without spin–orbit coupling or phonons, as the bare bands' conductivity masses, averaged over each edge's carriers at 300 K", "program": "The DFT code and BoltzTraP2 26.3.1"}, "notes": ["A carrier's mass is the harmonic mean over directions.", "The distance to the next band is the least at one k-point, among the states within 0.1 eV of the edge.", "Spin–orbit coupling on its heavy atoms can change the masses markedly.", "The moments are held in their order, which a real crystal may have lost at 300 K. Another order, even of nearly the same energy, can halve or double a heavy mass.", "Values are capped at 50 mₑ. A heavier mass is only rough, and the interpolation's noise can make it far too light.", "These masses can depend strongly on the U, and with the same U two codes differed by a quarter in one of our tests. Real carriers in such a crystal may hop as small polarons, which are left out.", "Coordinates of k are in the reciprocal axes of the conventional cell.", "The remaining notes are on the crystal's structure and ground state.", "The gap in r²SCAN+U may be too narrow, but a U on Mo or W can also open a gap in a crystal that is really a metal.", "The magnetic orders were compared without spin–orbit coupling, which is strong on W, and can change which is lowest.", "r²SCAN+U can choose the wrong magnetic order, or give one to a crystal that really has none."], "caution": "Some of these results are doubtful; see the notes after them.", "values": {"electron_mass_mₑ": 36, "electron_masses_by_direction_mₑ": {"at 9° from the normal to the ab plane": 25, "at 9° from a": 45, "along b": 48}, "electron_density_of_states_mass_mₑ": 13, "effective_density_of_conduction_states_at_300_K_per_cm3": 1.1e+21, "conduction_bottom_at": "zone-boundary point k = (0.5, 0, −0.5)", "distance_to_the_next_conduction_band_of_its_spin_eV": 0.0, "hole_mass_mₑ": 13, "hole_masses_by_direction_mₑ": {"along b": 5.2, "normal to the ab plane": 32, "along a": "over 50"}, "hole_density_of_states_mass_mₑ": 9.0, "effective_density_of_valence_states_at_300_K_per_cm3": 6.8e+20, "valence_top_at": "zone-boundary point k = (0.5, 0, 0)", "distance_to_the_next_valence_band_of_its_spin_eV": 0.0}, "structure": {"cell": {"a": 8.554, "b": 8.767, "c": 14.642, "beta": 125.19}, "sites": [["W", "4e", 0.1285, 0.0353, 0.3793], ["W", "4e", 0.3681, 0.0379, 0.1202], ["P", "4e", 0.039, 0.7497, 0.507], ["P", "4e", 0.2495, 0.1163, 0.8537], ["P", "4e", 0.4622, 0.6145, 0.8563], ["O", "4e", 0.0218, 0.6896, 0.0989], ["O", "4e", 0.0212, 0.6315, 0.9281], ["O", "4e", 0.0776, 0.0114, 0.7797], ["O", "4e", 0.134, 0.1378, 0.0656], ["O", "4e", 0.2091, 0.2169, 0.3244], ["O", "4e", 0.2212, 0.6564, 0.5596], ["O", "4e", 0.3033, 0.6154, 0.8744], ["O", "4e", 0.3316, 0.085, 0.9757], ["O", "4e", 0.3454, 0.0704, 0.5388], ["O", "4e", 0.4064, 0.0685, 0.8361], ["O", "4e", 0.4136, 0.0028, 0.2653], ["O", "4e", 0.4799, 0.728, 0.3166]], "relaxed_in": "r²SCAN+U (U = 3 eV on W)", "starting_structure": "a calculated one from the Alexandria database"}, "ground_state": {"method": "r²SCAN+U", "program": "dft", "energy_above_hull_meV_per_atom": 2, "magnetic_order": "antiferromagnetic"}, "notes_on_the_results": {"notes": ["Holes, whose edge lies at the zone-boundary point k = (0.5, 0, 0): 5.17 mₑ along b, 32.3 normal to the ab plane and 240 along a, with a harmonic mean of 13.1. Their density-of-states mass, with all bands and valleys, is 9.05 mₑ. At the edge's own wavevector, the next band of its spin lies 0.19 eV lower. Among the states within 0.1 eV of the edge, that vertical distance falls to zero."], "on_the_method": {"known_error": "We have no test on magnets or on bands as narrow as its electrons' and holes', whose masses depend strongly on the functional and the U, and whose real carriers often hop as small polarons."}}, "run_times": {"this_property": ["r²SCAN+U single point with band energies, 9 runs (68 atoms, 54 k-points, spin-polarised): from 2.8 min (bands at 5 k-points) to 21 min (bands at 160 k-points) on 16 vCPUs (Intel Xeon), summing to 1.8 h.", "BoltzTraP2, band interpolation and Boltzmann transport (68 atoms, 22 bands, 276 irreducible k-points): 15 s on 4 vCPUs (AMD EPYC).", "Together these used 29 vCPU-hours."]}}